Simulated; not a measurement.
{"formula": "PrLuO3", "space_group": "Pnma", "property": "electric field gradients and quadrupole couplings", "method": {"name": "r²SCAN", "program": "our DFT code", "known_error": "In our tests on 74 crystals, 83 quadrupole couplings of various elements lay typically 10% from the measured ones, and within 25% four times in five, though small ones can be far off."}, "notes": ["The gradients are for atoms at rest. Vzz is the tensor's principal value of largest size. A coupling is the size of eQVzz/h, for the isotope's tabulated quadrupole moment Q (Stone, IAEA, INDC(NDS)-0833, 2021). A site's number counts its element's sites in the structure's order.", "Spin–orbit coupling is left out, which can move the gradients at and beside Lu. In our tests it moved some heavy elements' by next to nothing, and Bi's in Bi₂Se₃ by over half.", "Any hyperfine field from the 4f moments of Pr is left out.", "The remaining notes are on the crystal's structure and ground state.", "Pr is calculated as trivalent, with its 4f electrons held in the core, so their moment and levels are left out. Its PAW file is pslibrary's, regenerated with an added f projector that was set by agreement with VASP.", "Pr's filled 4f level can really lie above the anions' bands, and narrow the gap greatly.", "The gap in r²SCAN is usually too narrow, unless a real 4f level lies inside it."], "values": {"sites": {"Pr": {"Vzz_1e21_V_per_m2": null}, "Lu": {"Vzz_1e21_V_per_m2": 6.65, "asymmetry": 0.65, "isotope": "175Lu", "quadrupole_coupling_size_MHz": 562, "highest_NQR_line_MHz": 115}, "O1": {"Vzz_1e21_V_per_m2": 0.9, "asymmetry": 0.06, "Vzz_axis": "at 85° to its shortest bond (to Lu)", "isotope": "17O", "quadrupole_coupling_size_MHz": 0.555, "highest_NQR_line_MHz": 0.166}, "O2": {"Vzz_1e21_V_per_m2": 2.52, "asymmetry": 0.28, "Vzz_axis": "at 86° to its shortest bond (to Lu)", "isotope": "17O", "quadrupole_coupling_size_MHz": 1.56, "highest_NQR_line_MHz": 0.461}}}, "structure": {"cell": {"a": 6.007, "b": 8.342, "c": 5.759}, "sites": [["Pr", "4c", 0.0555, 0.25, 0.482], ["Lu", "4a", 0, 0, 0], ["O", "4c", 0.4463, 0.25, 0.6249], ["O", "8d", 0.1967, 0.5664, 0.6943]], "relaxed_in": "r²SCAN", "starting_structure": "a calculated one from the Materials Project"}, "ground_state": {"method": "r²SCAN", "program": "our DFT code", "energy_above_hull_meV_per_atom": 0, "magnetic_order_without_4f_moments": "none"}, "notes_on_the_results": {"notes": ["In 10²¹ V/m², Vzz comes out as −15.1 (asymmetry 0.68) at Pr. That isn't given as a value, since the 4f electrons are frozen as a round shell, which leaves out their own gradient.", "By Löwdin's projections, O1's p orbital along the axis of Vzz holds 1.64 electrons, and the two across it 1.68 each on average; O2's p orbital along the axis of Vzz holds 1.64 electrons, and the two across it 1.68 each on average. These counts move charge from anions to cations, so they compare only between sites with like neighbours, and to about 0.03 electron. In our tests an imbalance of under 0.2 electron followed the gradient poorly."]}, "run_times": {"this_property": ["Our DFT code, r²SCAN single point with electric field gradients (20 atoms, 144 k-points): 35 s on 4 vCPUs (AMD EPYC).", "Our DFT code, r²SCAN single point (20 atoms, 144 k-points): 52 s on 4 vCPUs (AMD EPYC).", "Together these used 5.8 vCPU-minutes."]}}